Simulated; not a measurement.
{"formula": "La3BiCu2O8", "space_group": "P4mm", "property": "orbital make-up of the electronic states", "method": {"name": "r²SCAN+U (U = 3 eV on Cu), with Löwdin's projections of the states", "program": "our DFT code", "known_error": "In our tests on eleven compounds of Cr to Ni, VASP's U, which acts on other orbitals than our DFT code's, gave the d states 1 to 9 points more of the valence edge, in one made the lowest empty state another band's, and moved the d states' centre up by up to 0.4 eV and the anion's p down by up to 0.6 in the five where those were compared, while another choice of orbitals often changes a share by 10 to 60% of itself."}, "notes": ["Our DFT code projects the states on free atoms' orbitals, made orthogonal by Löwdin's method, and our own script averages over energy, so counts and shares are approximate.", "A shell's centre is the mean energy of the middle 80% of its filled states, over all its element's atoms, and its marks are the means around their 10% and 90% points. Its count includes its share of the bonds, so a formally empty shell has one too.", "What a shell has below the lowest energy that is counted, as in the 2s bands of N, O and F, is left out, so its count can be short.", "Energies are from the valence-band top, and states are counted down to −12 eV, or −17 for Bi 6s. A shell may have gaps between its marks, so its centre is a mean and needn't be a level. Weight in a distant band can pull a mark far out, and the centre too.", "The U lowers the filled states of the shell that it acts on and raises the empty ones, so these figures depend on its size.", "The shares of the highest filled and the lowest empty state are means over any states that are degenerate with them. Those within 0.3 eV can differ, since a flatter band nearby can outweigh that state.", "The rest of the states lies in shells that aren't named, such as most elements' outer s, or in no orbital, as between the atoms. Most metals' empty p shells aren't projected on, so their neighbours' counts and shares take in part of that weight.", "The d shell of La is wide enough to take in part of the neighbours' states, so its weight in the filled states can be too high.", "The f shell of La is empty in the free atom, so its count is mixed in from other states, and its weight in the filled states depends much on the projection.", "These states are calculated without spin–orbit coupling, which would split Bi 6p.", "The remaining notes are on the crystal's structure and ground state.", "In our tests on ten oxides and oxychlorides of divalent Cu, the gap in r²SCAN with a U missed measured ones by 0.4 eV on average, and was from 1.0 too narrow to 0.4 too wide.", "r²SCAN+U can choose the wrong magnetic order, or give one to a crystal that really has none.", "Where Cu is beyond divalent, the gap and the moments can be false: r²SCAN with a U gave both to LaCuO₃, whose films are paramagnetic metals (Wang et al., arXiv:2504.07369, 2025)."], "caution": "The crystal's structure or ground state is in some doubt; see the notes after the results.", "structure": {"cell": {"a": 3.986, "c": 12.551}, "sites": [["La", "1a", 0, 0, 0], ["La", "1a", 0, 0, 0.2982], ["La", "1b", 0.5, 0.5, 0.5033], ["Bi", "1b", 0.5, 0.5, 0.7988], ["Cu", "1a", 0, 0, 0.6489], ["Cu", "1b", 0.5, 0.5, 0.1451], ["O", "2c", 0.5, 0, 0.1417], ["O", "2c", 0.5, 0, 0.3963], ["O", "2c", 0.5, 0, 0.6436], ["O", "2c", 0.5, 0, 0.8932]], "relaxed_in": "r²SCAN+U (U = 3 eV on Cu)", "starting_structure": "a calculated one, made by putting other elements into a structure from the Materials Project or the Crystallography Open Database and relaxing it with the learned potential PET-OMat"}, "values": {"filled_shells": {"La 5d": {"electrons_per_atom": 1.2, "centre_eV": -2.39, "lower_mark_eV": -4.4, "upper_mark_eV": -1.1}, "La 4f": {"electrons_per_atom": 0.2, "centre_eV": -1.33, "lower_mark_eV": -3.2, "upper_mark_eV": -0.4}, "Bi 6s": {"electrons_per_atom": 1.8, "centre_eV": -8.03, "lower_mark_eV": -9.9, "upper_mark_eV": -0.6}, "Bi 6p": {"electrons_per_atom": 1.3, "centre_eV": -3.54, "lower_mark_eV": -4.7, "upper_mark_eV": -1.9}, "Cu 3d": {"electrons_per_atom": 9.3, "centre_eV": -4.05, "lower_mark_eV": -5.5, "upper_mark_eV": -2.1}, "O 2p": {"electrons_per_atom": 4.9, "centre_eV": -2.01, "lower_mark_eV": -4.6, "upper_mark_eV": -0.6}}, "shares_within_0.3_eV_of_the_valence_band_top_percent": {"O 2p": 79, "Bi 6s": 8, "Cu 3d": 4, "La 4f": 2, "La 5d": 2, "Bi 6p": 1, "the rest": 3}, "shares_within_0.3_eV_of_the_conduction_band_bottom_percent": {"Cu 3d": 65, "O 2p": 18, "La 5d": 1, "the rest": 16}, "shares_of_the_highest_filled_state_percent": {"O 2p": 82, "Cu 3d": 15, "La 4f": 1, "the rest": 3}, "shares_of_the_lowest_empty_state_percent": {"Cu 3d": 67, "O 2p": 13, "La 5d": 1, "the rest": 18}}, "ground_state": {"method": "r²SCAN+U", "program": "our DFT code", "energy_above_hull_meV_per_atom": 40, "magnetic_order": "antiferromagnetic"}, "notes_on_the_results": {"notes": ["The remaining notes are on the crystal's structure and ground state.", "The electrons with a U may settle in several states, and this is the lowest that a search found in this cell.", "The ground state's band edges weren't searched for again with spin–orbit coupling, so its gap with that may be too wide."]}, "run_times": {"this_property": ["Our DFT code, r²SCAN+U single point with density of states (28 atoms, 75 k-points, 500-point k-mesh for the density of states, spin-polarised): 4.2 min on 16 vCPUs (AMD EPYC)."]}}